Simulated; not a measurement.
{"formula": "K3Na2TlCl6", "space_group": "C2/m", "property": "refractive index and optical absorption", "method": {"name": "r²SCAN+rVV10 by independent particles, moved to HSE06's gap, without excitons, local fields, phonons or spin–orbit coupling", "program": "dft", "known_error": "In our tests on 54 crystals with direct gaps over 1.2 eV, it missed the refractive index measured below the gap by 3% on average, while Abbe numbers were about a quarter too high, and absorption near the edge was often only half the measured."}, "notes": ["If p, d or f levels of Tl form a band edge, spin–orbit coupling mixes them, which can shrink the spread between polarisations.", "The onsets share the error of HSE06's gap. In our tests on ten halides of Tl or Pb, HSE06 without spin–orbit coupling missed the measured gap by 0.3 eV on average, either way.", "In our tests on five halides of Tl or Pb, HSE06's gap with the coupling was 0.4 to 1.0 eV narrower than the measured one.", "Coordinates of k are in the reciprocal axes of the conventional cell.", "The remaining notes are on the crystal's structure and ground state.", "Without spin–orbit coupling, the gap in r²SCAN+rVV10 of a halide of Tl or Pb is typically about 10% too narrow.", "With spin–orbit coupling a gap in r²SCAN+rVV10 is usually too narrow, so it needn't be nearer the real one than the gap without."], "caution": "Some of these results are doubtful; see the notes after them.", "structure": {"cell": {"a": 18.53, "b": 4.27, "c": 8.62, "beta": 102.38}, "sites": [["K", "2a", 0, 0, 0], ["K", "4i", 0.3384, 0, 0.6649], ["Na", "4i", 0.328, 0, 0.1565], ["Tl", "2c", 0, 0, 0.5], ["Cl", "4i", 0.1716, 0, 0.6098], ["Cl", "4i", 0.1721, 0, 0.0729], ["Cl", "4i", 0.4873, 0, 0.2352]], "relaxed_in": "r²SCAN+rVV10", "starting_structure": "a calculated one from the Alexandria database"}, "values": {"refractive_index_at_long_wavelengths": 1.67, "electronic_permittivity": 2.79, "refractive_index_at_589_nm": 1.7, "refractive_index_at_589_nm_by_polarisation": {"at 32° from a": 1.69, "along b": 1.7, "at 45° from c": 1.71}, "birefringence_at_long_wavelengths": 0.013, "birefringence_at_589_nm": 0.013, "abbe_number": 33, "onset_of_direct_absorption_at_1_per_μm_eV": 5.03, "onset_above_band_gap_eV": 0.04, "onset_of_direct_absorption_at_10_per_μm_eV": 5.4, "direct_absorption_at_589_nm_per_μm": 0, "efficiency_of_an_ideal_solar_cell_0.5_μm_thick_by_direct_absorption_percent": 0.0}, "ground_state": {"method": "r²SCAN+rVV10", "program": "dft", "energy_above_hull_meV_per_atom": 34, "magnetic_order": "none"}, "notes_on_the_results": {"notes": ["Every transition is moved up by 0.61 eV, which makes the least direct gap 5.00 eV, as in HSE06. That is also its band gap, to within 0.02 eV.", "The transition across r²SCAN+rVV10's least direct gap, at the zone-boundary point k = (1, 0, −0.5), is allowed: its Kane energy 2|p|²/m is 1.08 eV, as a mean over polarisations.", "Some polarisation reaches 1 per μm at 5.00 eV, and at 5.38 eV all of them do, a spread of 0.38 eV. The first polarisation lies at 34° from c and the last at 39° from c, 73° apart.", "Up to 12 eV, the mean ε₂, smoothed by 0.1 eV, has peaks of 1.3 at 5.9 eV, 3.6 at 7.1 eV and 3.3 at 9.2 eV.", "Spin–orbit coupling, which is left out, narrows the least direct gap by 0.24 eV, and may move the onsets by as much."]}, "run_times": {"this_property": ["HSE06 single point with band energies (12 atoms, 25 k-points, bands at 7 k-points): 24 s on 16 vCPUs (Intel Xeon).", "r²SCAN+rVV10 single point with independent-particle optics (12 atoms, 60 k-points, 30-point k-mesh for the optics, 110 bands, k·p interpolation between the k-points): 86 s on 4 vCPUs (Intel Xeon).", "r²SCAN+rVV10 single point with independent-particle optics (12 atoms, 60 k-points, 1 k-point for the optics, 30 empty bands): 57 s on 4 vCPUs (Intel Xeon).", "Together these used 16 vCPU-minutes."]}}